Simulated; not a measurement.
{"formula": "Ba8PdN2", "space_group": "C2/m", "property": "orbital make-up of the electronic states", "method": {"name": "r²SCAN+rVV10, with Löwdin's projections of the states", "program": "our DFT code", "known_error": "In our tests on 61 crystals, our DFT code and VASP agreed within 0.05 eV on a centre and 1 point on a share nine times in ten, but another choice of orbitals often changes a share by 10 to 60% of itself, and typically moves a centre by 0.1 eV, or by 0.3 for an early metal's d and 0.7 for a metal's p."}, "notes": ["Our DFT code projects the states on free atoms' orbitals, made orthogonal by Löwdin's method, and our own script averages over energy, so counts and shares are approximate.", "The remaining notes are on the crystal's structure and ground state.", "r²SCAN+rVV10 can give a metal moments that are too large, or that the real one lacks, and can choose the wrong order."], "caution": "Some of these results are doubtful; see the notes after them.", "values": {"filled_shells": null, "shares_at_the_fermi_level_percent": null}, "structure": {"cell": {"a": 14.414, "b": 10.537, "c": 7.31, "beta": 89.63}, "sites": [["Ba", "4i", 0.1735, 0, 0.2907], ["Ba", "4i", 0.3605, 0, 0.7289], ["Ba", "8j", 0.1141, 0.1879, 0.7595], ["Pd", "2a", 0, 0, 0], ["N", "4i", 0.1988, 0, 0.6285]], "relaxed_in": "r²SCAN+rVV10", "starting_structure": "a calculated one from the Alexandria database"}, "ground_state": {"method": "r²SCAN+rVV10", "program": "our DFT code", "energy_above_hull_meV_per_atom": 51, "magnetic_order": "ferromagnetic", "kind_of_order_is_decided_in_this_method": false}, "notes_on_the_results": {"notes": ["A run for this analysis departs from the ground state's: a moment differs by 0.41 μB. So one of the two isn't converged, or they are in different states. For that reason its figures, which follow, don't count as the crystal's values. Filled states per atom, of the shells that this analysis covers, with their centre, and in brackets their mean energies around the 10% and the 90% mark: Ba 5p, 6.0 electrons at −14.15 eV (−14.66 to −13.45); Pd 4d, 9.7 electrons at −2.89 eV (−2.99 to −2.77); N 2p, 4.7 electrons at −2.04 eV (−2.28 to −1.59). Energies are from the Fermi level, and states are counted down to −12 eV, or −17 for Ba 5p. A shell may have gaps between its marks, and a little weight in a distant band can pull either one far out.", "A run for this analysis departs from the ground state's: a moment differs by 0.41 μB. So one of the two isn't converged, or they are in different states. For that reason its figures, which follow, don't count as the crystal's values. States at the Fermi level, per eV and per atom of each element: Ba 5d 0.419, Pd 4d 0.022 and N 2p 0.101. So the states there are 65% Ba 5d, 4% N 2p and 31% in other orbitals. The d shell of Ba is wide enough to take in part of its neighbours' states, so its share can be too high. All the states, of both spins, per eV and atom: 0.470 at the Fermi level. Below it they average 0.653 over 0.3 eV and 0.484 over 1.5 eV, and above it 0.956 and 1.233. Within 1.5 eV of the Fermi level, and averaged over about 0.1 eV, that density is highest (1.84) at +1.20 eV. It is lowest (0.038) at −1.45 eV.", "The remaining notes are on the crystal's structure and ground state.", "The magnetic order is undecided, since no order with opposed spins was tried."]}, "run_times": {"this_property": ["Our DFT code, r²SCAN+rVV10 single point with density of states, 4 runs (11 atoms, 576-point k-mesh for the density of states, spin-polarised): from 3.6 min (80 k-points) to 10 min (392 k-points) on 16 vCPUs (AMD EPYC), summing to 25 min.", "Of these, the runs added for the analysis of the shells (methods run: r²SCAN+rVV10) used 3.7 vCPU-hours.", "Of these, the runs added for the analysis of the Fermi level (methods run: r²SCAN+rVV10) used 3.0 vCPU-hours.", "A calculation may also rest on runs that weren't added for it."]}}